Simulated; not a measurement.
{"formula": "Ta0.75Mn0.25B2", "space_group": "P6/mmm", "property": "random alloy", "of": {"alloy": "Ta1-xMnxB2", "x": 0.25}, "method": {"name": "r²SCAN on a special quasirandom cell of 60 atoms, at 0 K and without the entropy of mixing", "program": "The DFT code, and icet 4.0 for the arrangement", "known_error": "We have no test on such alloys, and in our tests on eight alloys of two metals, the mixing energy missed the measured or fitted one by 17 meV per atom on average, and by 48 in Cu–Au."}, "notes": ["In our tests on metals, r²SCAN made strong magnets' moments 14% too large on average, and gave moments to many that have no magnetic order, which can also shift a mixing energy.", "The distances are means over each shared site's 12 nearest atoms."], "values": {"mixing_energy_meV_per_atom": -12.1, "interaction_parameter_eV_per_shared_site": -0.194, "formation_energy_eV_per_atom": -0.606, "net_spin_moment_μB_per_atom": null, "mean_sizes_of_spin_moments_in_atomic_spheres_μB": {"Mn": 3.49}, "density_g_per_cm3": 10.53, "volume_Å3_per_atom": 8.99, "volume_above_vegards_law_percent": 2.3, "mean_nearest_neighbour_distances_Å": {"Ta–B": 2.43, "Mn–B": 2.41}}, "structure": {"cell": {"a": 3.063, "c": 3.32}, "sites": [[{"Ta": 0.75, "Mn": 0.25}, "1a", 0, 0, 0], ["B", "2d", "1/3", "2/3", 0.5]], "relaxed_in": "r²SCAN", "starting_structure": "one between the relaxed TaB2 and MnB2, both begun in the structure of TaB2, which is a measured one from the Crystallography Open Database"}, "ground_state": {"method": "r²SCAN", "program": "dft", "energy_above_hull_meV_per_atom": 72}, "notes_on_the_results": {"notes": ["Among measured and predicted phases the hull is of Ta5B12 (R-3m) and TaMn2B4 (Immm), and lies 84 meV per atom below the end members in this structure, from which the mixing energy is taken.", "The mixing energy takes the end members on the cell's own k-points, and would be −12.3 meV per atom with them on their usual meshes. In our tests on small cells of metals, the k-points left errors of up to 4 meV per atom in the mixing energy.", "The cell's spins were started in the antiferromagnetic order that was found for MnB2. No other start was tried, so a lower state may exist, and a real alloy's spins may be disordered. The mixing energy is taken from each end member's own lowest state, which for TaB2 has no moments.", "The cell's net moment of 0.06 μB per atom doesn't count as a value, since it depends on how this one arrangement shares the atoms between the two directions of spin.", "The structure is the supercell's average, in TaB2's symmetry, and the atoms lie up to 0.09 Å from its sites. A learned potential took the relaxation's first steps, and DFT finished it.", "The formation energy is relative to antiferromagnetic δ-Mn (lower in r²SCAN than its usual form), bcc Ta and α-rhombohedral B."]}, "run_times": {"this_property": ["r²SCAN single point, 4 runs (3 atoms): from 3 s (448 k-points, spin-polarised) to 4 s (1,584 k-points, spin-polarised, light settings) on 4 vCPUs (Intel Xeon 6975P-C), summing to 13 s.", "r²SCAN relaxation (3 atoms, 1,584 k-points, 5 steps): 4 s on 4 vCPUs (Intel Xeon 6975P-C).", "r²SCAN relaxation (3 atoms, 8,820 k-points, 6 steps): 3 s on one H100 GPU.", "r²SCAN single point with band energies (3 atoms, 2,028 k-points, bands at 540 k-points): 5 s on 4 vCPUs (Intel Xeon 6975P-C).", "r²SCAN single point with density of states (3 atoms, 6,137 k-points): 4 s on 4 vCPUs (AMD EPYC 9R05).", "r²SCAN+SOC single point with density of states (3 atoms, 6,137 k-points): 3 s on one H100 GPU.", "The learned potential PET-OMat, first guess at the structure, which DFT may not use (3 atoms): 10 s on 4 vCPUs (AMD EPYC).", "r²SCAN single point, 13 runs: from 4 s (3 atoms, 12×12×12 k-mesh, light settings) to 28 s (3 atoms, 3,600 k-points) on 4 vCPUs (AMD EPYC), summing to 2.0 min.", "r²SCAN single point, 2 runs (spin-polarised): 19 s (6 atoms, 1,800 k-points) and 3.9 min (60 atoms, 180 k-points) on 16 vCPUs (AMD EPYC).", "r²SCAN relaxation, 4 runs (spin-polarised): from 6 s (3 atoms, 9×9×9 k-mesh, 5 steps) to 11 s (3 atoms, 1,911 k-points, 9 steps) on 4 vCPUs (AMD EPYC), summing to 35 s.", "r²SCAN relaxation, 4 runs (spin-polarised): from 7 s (6 atoms, 800 k-points, 7 steps) to 2.9 min (60 atoms, 80 k-points, 5 steps) on 16 vCPUs (AMD EPYC), summing to 3.4 min.", "r²SCAN single point with band energies, 2 runs (6 atoms, 2,048 k-points, spin-polarised): 7 s (bands at 330 k-points) and 10 s (bands at 1,046 k-points) on 16 vCPUs (AMD EPYC).", "r²SCAN single point with band energies, 2 runs (6 atoms, 2,048 k-points, spin-polarised): 8 s (bands at 38 k-points) and 8 s (bands at 40 k-points) on 4 vCPUs (AMD EPYC).", "The learned potential PET-OMat, relaxations of the shaken end members, with the choice of their supercell (60 atoms): 27 s on 4 vCPUs (AMD EPYC).", "icet and the learned potential PET-OMat, search for a special quasirandom structure, and its relaxation to start DFT from (60 atoms): 21 s on 4 vCPUs (Intel Xeon).", "Together these used 2.4 vCPU-hours and 6 s of an H100.", "Of these, the runs added for a random alloy's supercell (methods run: r²SCAN, a learned potential) used 2.4 vCPU-hours and 3 s of an H100.", "A calculation may also rest on runs that weren't added for it.", "Its runs, timed or not, include those on its pure end members."]}}